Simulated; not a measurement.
{"material": "amorphous SiO₂/largely crystalline HfO₂ with an oxide layer of 50% Al and 50% Sn", "family": "dipole layers between amorphous silica and largely crystalline hafnia", "design": {"dopant": "Al", "codopant": "Sn", "share": 50}, "added_cations_1e14_per_cm2": {"Al": 3.63, "Sn": 3.63}, "method": "Learned potentials made this structure. NEP89 quenched the two films, and PET-MAD relaxed them, and then, with every mass set to 25 u, melted the middle of the stack at 5000 K, held it at 3200 K for 4.5 ps, cooled it to 1400 K in 9 ps and then to 100 K, and relaxed it. r²SCAN at 500 eV (PAW, Γ point, dipole correction) then relaxed it for up to 12 steps, towards 0.12 eV/Å. Atoms tagged 0 stayed where the potentials put them, and those tagged 2 moved as one body. The undoped stacks' and crystalline oxides' values were calculated beforehand in the DFT code, with the same PAW files. A threshold shift is the vacuum step of a blank, which is the same stack with a layer of HfO₂, less this stack's.", "check_against_measurements": "This method missed its check: for six elements, differences between mean shifts were 0.32 V off, where 0.25 was allowed and predicting no change gives 0.44. That supports a large change's direction, and not its size. The other quantities are unchecked. Measured with Al alone, in other stacks: +40 mV for each 10¹⁴/cm² (Suarez-Segovia et al., IEEE Electron Device Letters), and +0.12 V for 0.56 nm of its oxide (Zheng et al., IEEE Transactions on Electron Devices, 2022). No measured shift was compared for Sn.", "limits": "There is no silicon channel, gate metal or fixed charge, and the layer was put at the interface by hand. The potentials have no explicit long-range electrostatics. PET-MAD's energies favour large dipoles more than r²SCAN's do, so it probably exaggerates differences between layers. The slab's free faces can set its gap. The melt's height is fixed by an assumed volume for each oxide, which the added thickness mostly repeats.", "note": "This is one small glass. Its step scatters from glass to glass by 0.6 to 1.2 V, depending on the layer, so only the mean of many is a prediction. A state's shares are as the DFT code divides it among the atoms, and another division would give other shares.", "zero_of_the_shifts": "The blank only adds HfO₂ to HfO₂, which should shift nothing, yet its vacuum step lies 0.26 ± 0.05 V from that of the stack with no layer, for an unknown cause. So the zero of these shifts is unsure by about that much, and those from the blank were mostly more negative than the measured ones.", "threshold_shift_of_all_cells_V": {"mean": 0.034, "standard_error": 0.079, "cells": 118, "mean_from_the_stack_with_no_layer": 0.298}, "r2SCAN": {"vacuum_step_hafnia_less_silica_eV": -1.16, "slab_gap_eV": 2.474, "highest_filled_state_shares": {"O": 0.95, "Si": 0.0, "Hf": 0.05, "Al": 0.0, "Sn": 0.0}, "lowest_empty_state_shares": {"O": 0.58, "Si": 0.02, "Hf": 0.01, "Al": 0.03, "Sn": 0.35}, "threshold_shift_V": -0.433, "largest_force_left_eV_per_angstrom": 0.093, "dopants": {"Al": {"effective_coordination_number": 3.97, "oxygen_bond_angstrom": 1.766, "share_of_its_oxygens_on_Si": 0.14, "share_of_its_oxygens_on_Hf": 0.64}, "Sn": {"effective_coordination_number": 4.45, "oxygen_bond_angstrom": 1.992, "share_of_its_oxygens_on_Si": 0.31, "share_of_its_oxygens_on_Hf": 0.44}}, "Si_O_Si_bridges": 45, "oxygens_on_one_Si": 6, "O_O_bonds": 0}, "structure_from_the_learned_potentials": {"cell_angstrom": [10.5, 10.5, 29.0], "elements": "O O O Si O Si O Si O O O Si Si O Si O Si O O Si O O O Si Si O O O Si Si O Si O Si O Si O Si O Si O O Si O Si O O O O Si O O O O O O O O O O Si O Si O Si O O O O O Si O O O O O Hf O Hf Hf Hf Hf O O O O Hf O O Hf O O Hf O O Hf O O Hf O O O Hf O O O O Hf O Hf Hf O O O Hf O Hf O Hf O Hf O O Hf O O O O O O O O O O Hf Hf O Hf O Hf O O Hf O O Al O O O Sn O Sn O O Al O Al O O Al O O O Sn O Sn", "tags": "0001011001011100000101101101110001101010100110110100101011000011010100011111211122112121222222122211211121212212221112121112222121121121221221121111111111111111111111", "positions_angstrom": [[5.747, 2.725, 7.706], [1.735, 3.892, 5.737], [0.318, 4.396, 7.884], [6.404, 2.911, 9.163], [6.294, 5.914, 7.566], [2.265, 4.666, 11.619], [9.894, 4.625, 10.254], [0.259, 4.372, 6.256], [9.318, 0.576, 5.475], [6.976, 7.52, 12.352], [5.131, 6.697, 5.47], [9.642, 10.074, 11.024], [0.654, 5.022, 9.314], [8.771, 3.665, 12.481], [8.843, 1.992, 6.136], [10.344, 5.91, 5.853], [7.461, 5.685, 8.668], [9.013, 8.357, 6.115], [1.593, 8.544, 7.839], [6.664, 0.094, 10.433], [6.5, 4.325, 5.515], [6.043, 9.582, 9.309], [6.098, 3.505, 12.719], [5.953, 2.95, 6.117], [1.159, 8.209, 9.352], [8.021, 9.884, 10.944], [3.918, 0.04, 8.702], [2.739, 0.656, 13.059], [8.226, 6.821, 13.185], [4.511, 8.988, 9.085], [9.634, 3.344, 5.646], [9.035, 6.769, 6.317], [1.346, 0.962, 8.508], [9.853, 4.701, 11.864], [3.526, 3.741, 12.101], [6.416, 5.857, 5.936], [10.465, 8.89, 10.201], [2.049, 9.017, 6.357], [6.997, 1.529, 9.739], [10.226, 0.905, 8.538], [7.107, 6.615, 9.926], [4.352, 7.884, 7.809], [3.193, 3.701, 6.465], [0.901, 6.62, 9.339], [6.077, 6.997, 11.1], [0.735, 9.336, 5.499], [2.585, 8.673, 10.088], [1.956, 4.362, 10.039], [9.304, 1.963, 7.704], [5.051, 4.081, 11.637], [8.743, 6.346, 7.89], [9.842, 10.011, 7.812], [9.358, 6.207, 12.188], [4.4, 3.028, 5.552], [10.076, 10.12, 12.564], [3.531, 5.275, 6.946], [5.262, 3.427, 10.183], [0.863, 4.376, 12.43], [7.236, 1.981, 5.8], [2.794, 10.474, 6.464], [9.833, 9.723, 6.212], [7.792, 6.409, 5.362], [7.493, 3.908, 13.471], [5.333, 5.66, 11.582], [3.943, 6.858, 6.572], [9.893, 0.919, 10.121], [7.516, 4.09, 8.985], [7.577, 5.485, 13.923], [2.828, 7.73, 5.759], [3.059, 2.506, 7.587], [2.815, 0.906, 7.817], [5.641, 0.378, 11.699], [9.245, 0.383, 19.237], [5.8, 2.788, 19.91], [3.837, 9.093, 18.228], [0.686, 9.585, 15.262], [0.468, 5.601, 23.208], [3.656, 5.256, 19.081], [0.898, 3.565, 16.109], [0.652, 1.483, 19.396], [2.219, 8.266, 22.103], [7.467, 5.602, 23.208], [3.159, 10.319, 15.973], [0.07, 1.988, 14.983], [7.468, 6.854, 21.624], [6.713, 10.454, 18.403], [9.217, 8.265, 22.106], [2.522, 2.422, 15.476], [7.466, 4.13, 21.82], [5.714, 3.014, 22.11], [0.466, 9.38, 21.82], [9.216, 4.454, 23.635], [7.469, 0.35, 23.214], [7.465, 1.604, 21.632], [7.85, 2.496, 17.71], [0.467, 0.349, 23.214], [5.722, 9.702, 23.635], [2.217, 4.452, 23.638], [9.139, 4.119, 18.37], [2.316, 2.687, 19.896], [7.47, 9.383, 21.817], [5.71, 8.023, 20.059], [7.321, 7.007, 19.444], [4.293, 3.96, 16.928], [5.712, 1.646, 23.586], [5.658, 8.94, 15.862], [2.215, 6.894, 23.576], [0.5, 7.216, 19.341], [5.717, 6.897, 23.578], [3.966, 5.602, 23.206], [3.537, 5.895, 16.776], [3.964, 4.129, 21.818], [9.215, 9.701, 23.638], [9.219, 1.644, 23.586], [1.976, 8.986, 17.068], [9.086, 7.977, 19.863], [4.969, 10.306, 17.255], [2.214, 1.642, 23.589], [8.82, 9.511, 17.822], [5.714, 4.456, 23.632], [4.052, 3.297, 19.04], [2.251, 7.051, 17.987], [1.437, 0.119, 18.307], [2.215, 3.012, 22.113], [0.467, 6.853, 21.623], [3.967, 6.854, 21.622], [2.22, 9.7, 23.633], [0.469, 2.805, 17.899], [9.22, 6.895, 23.58], [9.186, 2.836, 19.965], [2.153, 8.13, 20.103], [0.467, 1.602, 21.631], [0.013, 5.438, 18.835], [4.345, 1.657, 17.715], [9.215, 3.014, 22.112], [3.894, 7.277, 19.456], [3.964, 1.603, 21.631], [5.72, 8.266, 22.104], [7.582, 5.182, 18.934], [3.969, 0.349, 23.213], [3.972, 9.382, 21.819], [1.357, 8.121, 13.075], [7.471, 1.548, 19.449], [0.467, 4.129, 21.821], [8.986, 7.891, 14.103], [10.447, 8.852, 13.757], [9.424, 4.035, 16.279], [5.213, 6.494, 15.383], [1.945, 5.142, 15.912], [1.704, 0.71, 14.755], [2.764, 6.16, 11.8], [4.656, 0.388, 13.374], [4.807, 7.982, 10.618], [5.152, 1.293, 15.071], [6.218, 7.376, 16.584], [0.036, 8.429, 17.733], [4.434, 8.03, 14.895], [2.982, 7.685, 15.737], [7.469, 2.819, 14.639], [4.166, 2.413, 16.092], [4.321, 8.814, 13.319], [5.274, 6.77, 17.922], [7.658, 7.808, 17.517], [2.906, 8.066, 11.975], [8.664, 0.133, 16.264], [8.706, 2.06, 15.897]]}, "structure_after_r2SCAN": {"cell_angstrom": [10.5, 10.5, 29.0], "elements": "O O O Si O Si O Si O O O Si Si O Si O Si O O Si O O O Si Si O O O Si Si O Si O Si O Si O Si O Si O O Si O Si O O O O Si O O O O O O O O O O Si O Si O Si O O O O O Si O O O O O Hf O Hf Hf Hf Hf O O O O Hf O O Hf O O Hf O O Hf O O Hf O O O Hf O O O O Hf O Hf Hf O O O Hf O Hf O Hf O Hf O O Hf O O O O O O O O O O Hf Hf O Hf O Hf O O Hf O O Al O O O Sn O Sn O O Al O Al O O Al O O O Sn O Sn", "tags": "0001011001011100000101101101110001101010100110110100101011000011010100011111211122112121222222122211211121212212221112121112222121121121221221121111111111111111111111", "positions_angstrom": [[5.747, 2.725, 7.706], [1.735, 3.892, 5.737], [0.318, 4.396, 7.884], [6.441, 2.872, 9.145], [6.294, 5.914, 7.566], [2.302, 4.595, 11.617], [9.941, 4.556, 10.221], [0.259, 4.372, 6.256], [9.318, 0.576, 5.475], [6.973, 7.39, 12.38], [5.131, 6.697, 5.47], [9.647, 10.032, 10.974], [0.696, 4.999, 9.309], [8.799, 3.547, 12.396], [8.843, 1.992, 6.136], [10.344, 5.91, 5.853], [7.461, 5.685, 8.668], [9.013, 8.357, 6.115], [1.593, 8.544, 7.839], [6.712, 0.028, 10.307], [6.5, 4.325, 5.515], [6.035, 9.53, 9.218], [6.109, 3.435, 12.69], [5.953, 2.95, 6.117], [1.2, 8.184, 9.338], [8.053, 9.77, 10.784], [3.918, 0.04, 8.702], [2.818, 0.456, 12.831], [8.243, 6.676, 13.162], [4.484, 8.969, 9.075], [9.634, 3.344, 5.646], [9.035, 6.769, 6.317], [1.346, 0.962, 8.508], [9.88, 4.601, 11.825], [3.549, 3.651, 12.082], [6.416, 5.857, 5.936], [10.533, 8.886, 10.18], [2.049, 9.017, 6.357], [7.065, 1.469, 9.632], [10.226, 0.905, 8.538], [7.154, 6.61, 9.932], [4.352, 7.884, 7.809], [3.193, 3.701, 6.465], [0.943, 6.597, 9.348], [6.091, 6.933, 11.088], [0.735, 9.336, 5.499], [2.663, 8.633, 10.025], [2.011, 4.354, 10.023], [9.304, 1.963, 7.704], [5.068, 3.998, 11.608], [8.743, 6.346, 7.89], [9.842, 10.011, 7.812], [9.367, 6.098, 12.143], [4.4, 3.028, 5.552], [9.985, 10.058, 12.537], [3.531, 5.275, 6.946], [5.284, 3.303, 10.178], [0.888, 4.286, 12.403], [7.236, 1.981, 5.8], [2.794, 10.474, 6.464], [9.833, 9.723, 6.212], [7.792, 6.409, 5.362], [7.533, 3.76, 13.407], [5.35, 5.571, 11.488], [3.943, 6.858, 6.572], [9.905, 0.906, 10.123], [7.516, 4.09, 8.985], [7.648, 5.323, 13.905], [2.828, 7.73, 5.759], [3.059, 2.506, 7.587], [2.815, 0.906, 7.817], [5.74, 0.326, 11.594], [9.326, 0.134, 18.949], [5.893, 2.551, 19.61], [3.919, 8.866, 17.953], [0.764, 9.404, 15.095], [0.55, 5.341, 22.897], [3.737, 5.031, 18.819], [0.968, 3.373, 15.793], [0.722, 1.255, 19.09], [2.301, 8.005, 21.792], [7.549, 5.341, 22.897], [3.258, 10.083, 15.686], [0.159, 1.774, 14.67], [7.551, 6.594, 21.313], [6.798, 10.226, 18.117], [9.299, 8.004, 21.795], [2.609, 2.203, 15.238], [7.548, 3.87, 21.509], [5.796, 2.754, 21.799], [0.549, 9.12, 21.509], [9.298, 4.193, 23.324], [7.551, 0.089, 22.903], [7.547, 1.343, 21.321], [7.955, 2.246, 17.421], [0.55, 0.088, 22.903], [5.804, 9.442, 23.324], [2.299, 4.191, 23.326], [9.219, 3.886, 18.059], [2.371, 2.461, 19.593], [7.552, 9.122, 21.506], [5.807, 7.783, 19.752], [7.41, 6.752, 19.15], [4.393, 3.746, 16.689], [5.794, 1.386, 23.275], [5.77, 8.723, 15.636], [2.298, 6.634, 23.264], [0.586, 6.937, 19.048], [5.799, 6.636, 23.267], [4.048, 5.341, 22.895], [3.635, 5.671, 16.48], [4.046, 3.868, 21.507], [9.297, 9.44, 23.327], [9.301, 1.384, 23.275], [2.063, 8.749, 16.814], [9.177, 7.721, 19.56], [5.053, 10.095, 17.01], [2.297, 1.381, 23.278], [8.933, 9.256, 17.541], [5.797, 4.196, 23.321], [4.129, 3.075, 18.79], [2.35, 6.802, 17.687], [1.51, -0.105, 18.003], [2.297, 2.751, 21.802], [0.549, 6.593, 21.312], [4.05, 6.594, 21.311], [2.302, 9.439, 23.322], [0.511, 2.53, 17.552], [9.302, 6.634, 23.269], [9.275, 2.601, 19.654], [2.226, 7.884, 19.79], [0.549, 1.341, 21.32], [0.139, 5.16, 18.499], [4.378, 1.426, 17.488], [9.297, 2.753, 21.8], [3.984, 7.04, 19.168], [4.046, 1.342, 21.32], [5.802, 8.005, 21.792], [7.665, 4.934, 18.622], [4.052, 0.088, 22.902], [4.054, 9.121, 21.508], [1.279, 8.087, 12.81], [7.559, 1.303, 19.161], [0.549, 3.868, 21.51], [9.004, 7.747, 14.075], [10.412, 8.737, 13.645], [9.5, 3.834, 15.969], [5.298, 6.292, 15.105], [2.062, 4.908, 15.6], [1.783, 0.501, 14.529], [2.826, 6.069, 11.883], [4.725, 0.241, 13.225], [4.848, 7.928, 10.592], [5.257, 1.096, 14.914], [6.326, 7.139, 16.313], [0.134, 8.162, 17.453], [4.536, 7.841, 14.682], [3.054, 7.463, 15.437], [7.517, 2.584, 14.483], [4.239, 2.207, 15.885], [4.393, 8.687, 13.156], [5.365, 6.533, 17.63], [7.761, 7.567, 17.24], [2.938, 7.984, 11.905], [8.786, -0.111, 15.98], [8.834, 1.811, 15.64]]}, "run_times": ["melt and quench of 2 cells with the learned potential PET-MAD, 64 runs (166 atoms): 2,218 to 4,771 s each on 4 vCPUs (AMD EPYC, Intel Xeon).", "r²SCAN relaxation, 128 runs (166 atoms): 93 to 1,556 s each on 16 vCPUs (AMD EPYC, Intel Xeon).", "HSE06 single point, 4 runs (166 atoms): 420 to 564 s each on 16 vCPUs (AMD EPYC)."]}